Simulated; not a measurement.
{"formula": "ThRu2Si2", "space_group": "I4/mmm", "property": "dilute substitutional solute", "of": {"solute": "Mo"}, "method": {"name": "r²SCAN supercell, relaxed in a fixed cell and corrected for its strain", "program": "dft", "known_error": "In pure non-magnetic metals, plain r²SCAN missed 22 measured heats of solution by 0.13 eV on average and up to 0.5, 32 changes of volume by 0.6 Å³ and up to 3.8, with transition metals' the worst, and 18 bindings with a vacancy by 0.07 eV and up to 0.2, and all three heats at saturation were 0.3 to 0.7 eV too high; no compound was checked."}, "notes": ["One atom of Mo took the place of one of Ru or Si or Th in a supercell of 50 atoms that repeats every 9.4 Å, and the atoms were relaxed in the fixed cell. Each of three unlike sites was calculated.", "The values leave out spin–orbit coupling."], "structure": {"cell": {"a": 4.209, "c": 9.744}, "sites": [["Th", "2a", 0, 0, 0], ["Ru", "4d", 0, 0.5, 0.25], ["Si", "4e", 0, 0, 0.3664]], "relaxed_in": "r²SCAN", "starting_structure": "a calculated one from the Materials Project"}, "values": {"replaces": "Ru", "heat_of_solution_from_its_element_eV": 0.43, "chemical_potential_of_the_replaced_atom_for_that_heat_from_its_element_eV": -1.35, "heat_of_solution_at_saturation_eV": 0.64, "change_of_volume_Å3_per_solute_atom": 3.1}, "ground_state": {"method": "r²SCAN", "program": "dft", "energy_above_hull_meV_per_atom": 0, "magnetic_order": "none"}, "notes_on_the_results": {"notes": ["Its heat of solution on Ru is 0.43 eV, counted from bcc Mo (space group Im-3m). That is for the growth of the host that favours the solute most, with a chemical potential, counted from the element at 0 K, of −1.35 eV for Ru, in equilibrium with solid ThRuSi₂ from our own calculations. The heat would be 1.36 eV on Si and 2.04 eV on Th, in the growth that favours each. So those differences needn't be site preferences. The Mo prefers the site of Ru to that of Th by 2.39 eV where the host is grown poorest in Ru, the site of Si to that of Ru by 0.42 eV where it is poorest in Si, and the site of Ru to that of Si by 0.19 eV where it is poorest in Th. At saturation the heat on Ru is 0.64 eV, with chemical potentials, counted from the elements at 0 K, of −0.11 eV for Mo and −1.25 eV for Ru, in equilibrium with solid Mo₃Si from the Materials Project and solid Th₂RuSi₃ from our own calculations. That heat depends on how stable solid Th₂RuSi₃ really is, for which only a predicted structure was used. The higher the heat at saturation, the less dissolves.", "With the Mo on Ru, relaxing moves the nearest atoms: 4 Si by 0.05 Å outwards. The Mo stays on the site, and as nearest neighbours has 4 Si at 2.44 Å. By the cell's stress and the host's bulk modulus, each atom of Mo would swell the crystal by 3.1 Å³, or 18% of a mean atom's volume. The Mo has next to no moment.", "On Si the Mo would change the volume by +4.6 Å³, has next to no moment, and has 4 Ru at 2.44 Å and 1 Si at 2.54 Å. On Th it would change the volume by −10.9 Å³, has a moment of 2.33 μB, and has 8 Ru at 3.16 Å and 10 Si at 3.21 to 3.57 Å.", "No site between the atoms was calculated. Each cell was relaxed again after the Mo had been pushed 0.3 Å off its place, so that no symmetry could hold it. That gained no more than 0.02 eV. A lower form may still have been missed. Zero-point motion and the entropy of vibrations are left out."]}, "run_times": {"this_property": ["Choice of a supercell: 2 s on 16 vCPUs (Intel Xeon).", "r²SCAN single point, 3 runs (5 atoms, 1,800 k-points): 80 to 92 s each on 4 vCPUs (Intel Xeon), summing to 4.3 min.", "r²SCAN single point, 6 runs (50 atoms): from 39 s (18 k-points, spin-polarised) to 9.0 min (180 k-points, spin-polarised) on 16 vCPUs, summing to 18 min.", "r²SCAN relaxation in a fixed cell, 10 runs (50 atoms, 18 k-points): from 19 s (4 steps) to 1.7 min (spin-polarised, 6 steps) on 16 vCPUs, summing to 8.5 min.", "Together these used 7.5 vCPU-hours.", "Its runs, timed or not, include those on the perfect crystal, but not any shared ones behind its elements' energies and its competing phases."]}}